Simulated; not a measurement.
{"material": "amorphous Er₀.₆Si₀.₄O₁.₇ on Si", "family": "amorphous insulators on silicon, germanium and other cubic channels", "design": {"channel": "Si", "host": "Er", "guest": "Si", "share": 0.4, "nitrogen": 0}, "what": "one periodic stack of amorphous Er₀.₆Si₀.₄O₁.₇ and Si(001), with two interfaces", "formula": "Er26O89Si105", "method": "A stack is periodic, with two abrupt interfaces on Si(001), and has no native oxide, interlayer, hydrogen or fixed charge. The insulator has just enough extra anions to take the electrons of the faces' cut bonds. The insulator was melted and quenched between the faces by the learned potential PET-MAD, with every mass set to 25 u, under restraints that keep the channel whole, its back bonds free of anions, the anions apart and the film unpolarised. Then r²SCAN relaxed it for up to about eight steps at one k-point, with the channel's inner planes held, and lined up the two sides by the potentials at their atoms. The insulator's edges are medians over 6 cells of the glass alone, which PET-MAD quenched and r²SCAN relaxed. They are from PBE0 with 1/ε∞ of exact exchange, in one snapshot of PET-MAD's zero-point and 300 K vibrations. The channel's edges are HSE06's at r²SCAN's lattice, with the valence edge raised as spin–orbit coupling raises r²SCAN's. The code is our DFT code, but for the channel's lattice and spin–orbit shift and the glass's ε∞, which are VASP's.", "check_against_measurements": {"summary": "This method failed its check, against internal photoemission from one group on 12 channels and photoemission from seven groups on silicon. Between channels, a change in the insulator's conduction edge over the channel's valence edge was 0.68 eV off (root mean square), where 0.5 was allowed and predicting no change gives 0.70. A change of insulator was 0.69 eV off for electrons, against 0.64, and 0.87 for holes, against 0.92. Without silica, both were about twice as far off as predicting no change. Against internal photoemission, the conduction edges of insulators other than silica lay 0.5 eV too low on silicon, on average, and 0.5 eV too high on germanium. Barriers for holes were 0.7 eV too high on average, and Al₂O₃'s and HfO₂'s on silicon 0.9 to 2.3 eV too high. Nine of the alloy channels weren't compared, SiGe among them. The channel's gap, which the barrier for electrons subtracts, is unchecked, as are the density, the permittivity and the bonds.", "properties": {}}, "known_limit": "Where our DFT code holds a lanthanide's 4f shell in the core, it uses pslibrary's PAW files with an added f projector. That projector was set by agreement with VASP, so a repeat in VASP isn't wholly independent.", "caveats": ["The potential feels no long-range field, and it sets where the ions near the interface end up, and so the interface's dipole. Melting eight pairs again in r²SCAN moved their mean barriers by up to 0.7 eV, and the standard errors leave that out.", "A stack has a gap if r²SCAN gives it over 0.3 eV at its one k-point. The others are averaged in, and the mean is unsound if they are the majority.", "The learned potential treated Er as Y. DFT has Er with its 4f shell in the core, so the edges leave out any 4f levels.", "By our own rule, a cell is partly crystallised if its cations' strongest Bragg peak is over half a perfect crystal's. Glassy ones have 0.15 to 0.4 of it, and some lie between.", "The hybrid's gaps of these glasses can miss those of real films by about 2 eV either way. Silica's is 9.9 eV against a measured 8.9 (Afanas'ev and Stesmans, 2000)."], "this_stack": {"electron_barrier_ev": 1.129, "hole_barrier_ev": 4.604, "r2scan_gap_at_one_k_point_ev": 1.102}, "mean_of_all_stacks": {"electron_barrier_ev": 2.147, "hole_barrier_ev": 3.586, "percent_with_a_gap": 100.0}, "partly_crystallised": false, "strongest_bragg_peak_of_the_cations": 0.181, "mean_atom_of_the_channel_faces": {"bonds_to_insulator_anions": 2.0, "bonds_to_insulator_cations": 0.0, "bonds_along_the_face": 0.0, "share_with_under_four_bonds": 0.0}, "largest_force_left_ev_angstrom": 0.145, "quench_ps": 14.1, "structure_from_learned_potential": {"lattice_angstrom": [[10.88, 0.0, 0.0], [0.0, 10.88, 0.0], [0.0, 0.0, 31.988]], "sites_fractional": [["Si", 0.9695, 0.9899, 0.421], ["Si", 0.2681, 0.2744, 0.4303], ["Si", 0.9803, 0.4744, 0.4258], ["Si", 0.2765, 0.7437, 0.4302], ["Si", 0.476, 0.9617, 0.4257], ["Si", 0.7634, 0.2697, 0.4244], ["Si", 0.4834, 0.4744, 0.4241], ["Si", 0.7661, 0.7745, 0.4272], ["Si", 0.1278, 0.3733, 0.3839], ["Si", 0.3742, 0.124, 0.3885], ["Si", 0.127, 0.8673, 0.3888], ["Si", 0.3774, 0.6184, 0.3813], ["Si", 0.6231, 0.3713, 0.3812], ["Si", 0.8656, 0.1282, 0.3791], ["Si", 0.6226, 0.8694, 0.3819], ["Si", 0.8728, 0.6242, 0.3864], ["Si", 0.0015, 0.2506, 0.3401], ["Si", 0.2479, 0.9983, 0.3438], ["Si", 0.0004, 0.749, 0.3428], ["Si", 0.2474, 0.4989, 0.3399], ["Si", 0.4969, 0.2436, 0.3413], ["Si", 0.744, 0.998, 0.339], ["Si", 0.4994, 0.7458, 0.3393], ["Si", 0.7487, 0.5022, 0.3411], ["Si", 0.125, 0.125, 0.2976], ["Si", 0.375, 0.375, 0.2976], ["Si", 0.125, 0.625, 0.2976], ["Si", 0.375, 0.875, 0.2976], ["Si", 0.625, 0.125, 0.2976], ["Si", 0.875, 0.375, 0.2976], ["Si", 0.625, 0.625, 0.2976], ["Si", 0.875, 0.875, 0.2976], ["Si", 0.0, 0.0, 0.2551], ["Si", 0.25, 0.25, 0.2551], ["Si", 0.0, 0.5, 0.2551], ["Si", 0.25, 0.75, 0.2551], ["Si", 0.5, 0.0, 0.2551], ["Si", 0.75, 0.25, 0.2551], ["Si", 0.5, 0.5, 0.2551], ["Si", 0.75, 0.75, 0.2551], ["Si", 0.125, 0.375, 0.2126], ["Si", 0.375, 0.125, 0.2126], ["Si", 0.125, 0.875, 0.2126], ["Si", 0.375, 0.625, 0.2126], ["Si", 0.625, 0.375, 0.2126], ["Si", 0.875, 0.125, 0.2126], ["Si", 0.625, 0.875, 0.2126], ["Si", 0.875, 0.625, 0.2126], ["Si", 0.0, 0.25, 0.1701], ["Si", 0.25, 0.0, 0.1701], ["Si", 0.0, 0.75, 0.1701], ["Si", 0.25, 0.5, 0.1701], ["Si", 0.5, 0.25, 0.1701], ["Si", 0.75, 0.0, 0.1701], ["Si", 0.5, 0.75, 0.1701], ["Si", 0.75, 0.5, 0.1701], ["Si", 0.125, 0.125, 0.1275], ["Si", 0.375, 0.375, 0.1275], ["Si", 0.125, 0.625, 0.1275], ["Si", 0.375, 0.875, 0.1275], ["Si", 0.625, 0.125, 0.1275], ["Si", 0.875, 0.375, 0.1275], ["Si", 0.625, 0.625, 0.1275], ["Si", 0.875, 0.875, 0.1275], ["Si", 0.0032, 0.9947, 0.0834], ["Si", 0.2511, 0.2528, 0.0856], ["Si", 0.9988, 0.501, 0.084], ["Si", 0.2515, 0.7514, 0.0844], ["Si", 0.4967, 0.0017, 0.0845], ["Si", 0.7529, 0.2515, 0.0844], ["Si", 0.4999, 0.4987, 0.0841], ["Si", 0.7534, 0.7508, 0.0856], ["Si", 0.1274, 0.375, 0.0426], ["Si", 0.3763, 0.1348, 0.0418], ["Si", 0.1332, 0.8731, 0.0385], ["Si", 0.3738, 0.6254, 0.0417], ["Si", 0.6364, 0.3853, 0.0412], ["Si", 0.881, 0.1256, 0.0421], ["Si", 0.6244, 0.872, 0.0444], ["Si", 0.8809, 0.6343, 0.0411], ["Si", 0.024, 0.2328, 0.9992], ["Si", 0.2342, 0.0298, 0.9992], ["Si", 0.0245, 0.7317, 0.9943], ["Si", 0.2293, 0.5199, 0.9995], ["Si", 0.525, 0.2444, 0.0013], ["Si", 0.7302, 0.0176, 0.0044], ["Si", 0.5242, 0.7266, 0.0017], ["Si", 0.743, 0.531, 0.9968], ["O", 0.0296, 0.5113, 0.473], ["O", 0.989, 0.1923, 0.7314], ["Si", 0.4968, 0.8994, 0.5146], ["Er", 0.8804, 0.7923, 0.626], ["O", 0.2386, 0.1747, 0.7391], ["O", 0.0373, 0.6805, 0.6193], ["O", 0.5893, 0.5114, 0.5516], ["O", 0.1518, 0.6622, 0.7167], ["Si", 0.3449, 0.0113, 0.9081], ["O", 0.6615, 0.0459, 0.6145], ["O", 0.5357, 0.5886, 0.7863], ["O", 0.9999, 0.9617, 0.6187], ["Er", 0.8355, 0.3181, 0.7545], ["O", 0.0044, 0.8936, 0.8505], ["Si", 0.7473, 0.1612, 0.5955], ["O", 0.9659, 0.063, 0.4651], ["O", 0.8962, 0.48, 0.6172], ["O", 0.1078, 0.6034, 0.9804], ["O", 0.4816, 0.7532, 0.5201], ["O", 0.1186, 0.9593, 0.7588], ["O", 0.5053, 0.6551, 0.8582], ["O", 0.8265, 0.5345, 0.5196], ["O", 0.2668, 0.6622, 0.4717], ["O", 0.8684, 0.9089, 0.6927], ["O", 0.4421, 0.3034, 0.8045], ["Si", 0.7859, 0.8542, 0.7307], ["O", 0.7256, 0.8327, 0.8766], ["Er", 0.051, 0.1746, 0.5105], ["O", 0.9015, 0.3714, 0.8647], ["O", 0.9362, 0.3342, 0.523], ["O", 0.6729, 0.4623, 0.6604], ["Er", 0.2665, 0.8033, 0.7422], ["O", 0.8433, 0.7346, 0.7566], ["O", 0.4977, 0.0188, 0.9067], ["O", 0.7246, 0.7659, 0.4756], ["O", 0.9302, 0.4707, 0.7869], ["O", 0.1421, 0.4647, 0.6315], ["O", 0.9789, 0.7898, 0.9502], ["Er", 0.3966, 0.5599, 0.5134], ["Er", 0.7267, 0.7429, 0.818], ["O", 0.3663, 0.3338, 0.6506], ["Er", 0.3641, 0.149, 0.6784], ["O", 0.5396, 0.9721, 0.4726], ["O", 0.6572, 0.2772, 0.5847], ["Er", 0.6384, 0.1499, 0.9227], ["O", 0.629, 0.626, 0.9875], ["O", 0.2921, 0.1338, 0.8885], ["O", 0.3198, 0.883, 0.8826], ["Si", 0.352, 0.9916, 0.585], ["O", 0.8495, 0.1998, 0.8103], ["Er", 0.4937, 0.7834, 0.6659], ["O", 0.1369, 0.3962, 0.7221], ["O", 0.8117, 0.5001, 0.9537], ["Er", 0.8403, 0.9423, 0.5135], ["O", 0.3106, 0.7182, 0.8062], ["Er", 0.5295, 0.9736, 0.7545], ["O", 0.0562, 0.519, 0.556], ["O", 0.2443, 0.6232, 0.898], ["Si", 0.0353, 0.5401, 0.6066], ["Er", 0.6896, 0.6774, 0.534], ["O", 0.2024, 0.2303, 0.4726], ["O", 0.4613, 0.9064, 0.6076], ["Si", 0.0906, 0.9978, 0.5802], ["O", 0.2204, 0.9266, 0.5908], ["Er", 0.975, 0.591, 0.7287], ["Si", 0.4589, 0.696, 0.8112], ["Er", 0.2787, 0.511, 0.6858], ["O", 0.6232, 0.9201, 0.5449], ["Er", 0.2684, 0.2746, 0.8482], ["O", 0.7034, 0.2367, 0.4689], ["O", 0.8386, 0.1233, 0.8872], ["Si", 0.8168, 0.4965, 0.6602], ["Er", 0.2349, 0.3062, 0.5996], ["O", 0.3997, 0.9413, 0.7001], ["Er", 0.9637, 0.0243, 0.802], ["O", 0.1646, 0.3969, 0.8907], ["O", 0.873, 0.8801, 0.4358], ["O", 0.4734, 0.7846, 0.9595], ["O", 0.1437, 0.1919, 0.6691], ["O", 0.8378, 0.1904, 0.6342], ["Er", 0.9898, 0.4704, 0.9254], ["O", 0.0331, 0.9689, 0.5353], ["O", 0.8816, 0.4251, 0.6999], ["Si", 0.1222, 0.2522, 0.7159], ["O", 0.5384, 0.8236, 0.8032], ["O", 0.4583, 0.5844, 0.6524], ["Er", 0.5639, 0.5436, 0.7176], ["O", 0.3912, 0.9859, 0.5361], ["O", 0.6597, 0.7998, 0.6203], ["O", 0.6426, 0.8283, 0.7156], ["O", 0.3572, 0.1204, 0.6093], ["O", 0.5408, 0.5276, 0.467], ["O", 0.5067, 0.1718, 0.7337], ["Si", 0.6111, 0.9193, 0.5959], ["Er", 0.7222, 0.3532, 0.5235], ["Si", 0.497, 0.3059, 0.7572], ["O", 0.3439, 0.9934, 0.7827], ["O", 0.1185, 0.1468, 0.5766], ["O", 0.2936, 0.464, 0.9574], ["O", 0.6377, 0.3663, 0.7597], ["Er", 0.1722, 0.7597, 0.8604], ["O", 0.9869, 0.5957, 0.8599], ["Er", 0.8823, 0.9148, 0.9076], ["O", 0.3675, 0.8634, 0.4378], ["Si", 0.2171, 0.0645, 0.7749], ["O", 0.7537, 0.5471, 0.8357], ["O", 0.1214, 0.1229, 0.9868], ["Si", 0.8972, 0.5023, 0.836], ["Si", 0.8175, 0.2427, 0.858], ["O", 0.145, 0.1369, 0.8118], ["O", 0.3721, 0.381, 0.4423], ["O", 0.6755, 0.2848, 0.8664], ["O", 0.8108, 0.1164, 0.552], ["Er", 0.9581, 0.0853, 0.6688], ["O", 0.7554, 0.9867, 0.9551], ["O", 0.9797, 0.3014, 0.9579], ["Si", 0.9648, 0.4803, 0.5178], ["O", 0.4109, 0.6862, 0.7205], ["O", 0.4233, 0.4058, 0.7282], ["O", 0.8742, 0.3698, 0.4347], ["Er", 0.5196, 0.429, 0.6092], ["O", 0.771, 0.9536, 0.77], ["Si", 0.2803, 0.4829, 0.9066], ["Er", 0.527, 0.8172, 0.8989], ["O", 0.2962, 0.9886, 0.9554], ["O", 0.6285, 0.1294, 0.9953], ["O", 0.3534, 0.4231, 0.564], ["O", 0.512, 0.2762, 0.9524], ["O", 0.8344, 0.7982, 0.5597], ["O", 0.8365, 0.6396, 0.6758], ["Er", 0.5618, 0.4477, 0.8419], ["O", 0.3926, 0.4252, 0.8789]]}, "structure_after_r2scan": {"lattice_angstrom": [[10.88, 0.0, 0.0], [0.0, 10.88, 0.0], [0.0, 0.0, 31.988]], "sites_fractional": [["Si", 0.9683, 0.9875, 0.4213], ["Si", 0.2589, 0.2723, 0.4305], ["Si", 0.9749, 0.4747, 0.4245], ["Si", 0.2782, 0.7429, 0.4307], ["Si", 0.4744, 0.9626, 0.4251], ["Si", 0.761, 0.267, 0.4232], ["Si", 0.4828, 0.4634, 0.4266], ["Si", 0.7638, 0.7752, 0.4269], ["Si", 0.125, 0.3746, 0.3838], ["Si", 0.3701, 0.1236, 0.3891], ["Si", 0.1273, 0.8657, 0.3903], ["Si", 0.3812, 0.6157, 0.3838], ["Si", 0.6211, 0.3692, 0.381], ["Si", 0.8665, 0.1255, 0.3793], ["Si", 0.6211, 0.8702, 0.3818], ["Si", 0.8699, 0.6257, 0.386], ["Si", 0.0005, 0.25, 0.3399], ["Si", 0.2469, 0.9962, 0.3438], ["Si", 0.0001, 0.7498, 0.3428], ["Si", 0.2492, 0.4995, 0.3405], ["Si", 0.494, 0.2422, 0.3411], ["Si", 0.744, 0.9974, 0.3388], ["Si", 0.4984, 0.7437, 0.3396], ["Si", 0.7472, 0.5012, 0.3408], ["Si", 0.125, 0.125, 0.2976], ["Si", 0.375, 0.375, 0.2976], ["Si", 0.125, 0.625, 0.2976], ["Si", 0.375, 0.875, 0.2976], ["Si", 0.625, 0.125, 0.2976], ["Si", 0.875, 0.375, 0.2976], ["Si", 0.625, 0.625, 0.2976], ["Si", 0.875, 0.875, 0.2976], ["Si", 0.0, 0.0, 0.2551], ["Si", 0.25, 0.25, 0.2551], ["Si", 0.0, 0.5, 0.2551], ["Si", 0.25, 0.75, 0.2551], ["Si", 0.5, 0.0, 0.2551], ["Si", 0.75, 0.25, 0.2551], ["Si", 0.5, 0.5, 0.2551], ["Si", 0.75, 0.75, 0.2551], ["Si", 0.125, 0.375, 0.2126], ["Si", 0.375, 0.125, 0.2126], ["Si", 0.125, 0.875, 0.2126], ["Si", 0.375, 0.625, 0.2126], ["Si", 0.625, 0.375, 0.2126], ["Si", 0.875, 0.125, 0.2126], ["Si", 0.625, 0.875, 0.2126], ["Si", 0.875, 0.625, 0.2126], ["Si", 0.0, 0.25, 0.1701], ["Si", 0.25, 0.0, 0.1701], ["Si", 0.0, 0.75, 0.1701], ["Si", 0.25, 0.5, 0.1701], ["Si", 0.5, 0.25, 0.1701], ["Si", 0.75, 0.0, 0.1701], ["Si", 0.5, 0.75, 0.1701], ["Si", 0.75, 0.5, 0.1701], ["Si", 0.125, 0.125, 0.1275], ["Si", 0.375, 0.375, 0.1275], ["Si", 0.125, 0.625, 0.1275], ["Si", 0.375, 0.875, 0.1275], ["Si", 0.625, 0.125, 0.1275], ["Si", 0.875, 0.375, 0.1275], ["Si", 0.625, 0.625, 0.1275], ["Si", 0.875, 0.875, 0.1275], ["Si", 0.0031, 0.9952, 0.0831], ["Si", 0.2511, 0.2527, 0.0852], ["Si", 0.9991, 0.5011, 0.084], ["Si", 0.2515, 0.7513, 0.084], ["Si", 0.4976, 0.0011, 0.0843], ["Si", 0.7523, 0.2511, 0.084], ["Si", 0.4996, 0.4985, 0.0838], ["Si", 0.7526, 0.7513, 0.0854], ["Si", 0.1262, 0.375, 0.0419], ["Si", 0.3766, 0.1335, 0.0413], ["Si", 0.1325, 0.8731, 0.0376], ["Si", 0.3728, 0.6247, 0.0408], ["Si", 0.6351, 0.3841, 0.0404], ["Si", 0.8811, 0.1258, 0.0413], ["Si", 0.6241, 0.8715, 0.0433], ["Si", 0.8795, 0.6334, 0.0413], ["Si", 0.0236, 0.2337, 0.9983], ["Si", 0.2337, 0.0309, 0.9989], ["Si", 0.0205, 0.7312, 0.9945], ["Si", 0.2254, 0.5208, 0.9987], ["Si", 0.5249, 0.2422, 0.0007], ["Si", 0.7313, 0.0173, 0.0036], ["Si", 0.5242, 0.7249, 0.001], ["Si", 0.7431, 0.5301, 0.997], ["O", 0.0183, 0.5127, 0.4725], ["O", 0.9763, 0.1973, 0.7283], ["Si", 0.4975, 0.9031, 0.5138], ["Er", 0.8841, 0.7981, 0.6253], ["O", 0.2255, 0.1685, 0.7378], ["O", 0.0365, 0.681, 0.617], ["O", 0.579, 0.5342, 0.5556], ["O", 0.152, 0.6575, 0.7165], ["Si", 0.3494, 0.0128, 0.9078], ["O", 0.6417, 0.0659, 0.6102], ["O", 0.5231, 0.5834, 0.7858], ["O", 0.0, 0.9677, 0.6185], ["Er", 0.8285, 0.323, 0.7535], ["O", 0.0055, 0.895, 0.8526], ["Si", 0.7411, 0.1705, 0.5911], ["O", 0.961, 0.0634, 0.4653], ["O", 0.8918, 0.4834, 0.618], ["O", 0.1036, 0.6036, 0.9796], ["O", 0.4813, 0.7566, 0.519], ["O", 0.1075, 0.9556, 0.7618], ["O", 0.5025, 0.6598, 0.8567], ["O", 0.8144, 0.5419, 0.5192], ["O", 0.272, 0.6619, 0.4729], ["O", 0.8703, 0.916, 0.6925], ["O", 0.4361, 0.308, 0.8038], ["Si", 0.7876, 0.8625, 0.731], ["O", 0.724, 0.8284, 0.8755], ["Er", 0.0357, 0.1805, 0.5098], ["O", 0.891, 0.3707, 0.864], ["O", 0.9139, 0.3354, 0.5206], ["O", 0.6669, 0.4805, 0.66], ["Er", 0.2617, 0.802, 0.7414], ["O", 0.835, 0.7334, 0.7546], ["O", 0.502, 0.0157, 0.9068], ["O", 0.7198, 0.7642, 0.4754], ["O", 0.92, 0.4735, 0.7861], ["O", 0.1392, 0.4622, 0.6287], ["O", 0.9727, 0.7894, 0.9503], ["Er", 0.3993, 0.5669, 0.5152], ["Er", 0.7221, 0.7444, 0.8167], ["O", 0.3599, 0.3358, 0.6496], ["Er", 0.3522, 0.1507, 0.6781], ["O", 0.5403, 0.9759, 0.4722], ["O", 0.6583, 0.2919, 0.5786], ["Er", 0.6381, 0.1477, 0.9227], ["O", 0.63, 0.6257, 0.9863], ["O", 0.2993, 0.1329, 0.8857], ["O", 0.3247, 0.8835, 0.8823], ["Si", 0.351, 0.9946, 0.5848], ["O", 0.8441, 0.2044, 0.8078], ["Er", 0.4971, 0.793, 0.6671], ["O", 0.1324, 0.3934, 0.7203], ["O", 0.8121, 0.4995, 0.9535], ["Er", 0.8419, 0.9431, 0.5132], ["O", 0.3062, 0.7242, 0.805], ["Er", 0.5159, 0.9745, 0.7526], ["O", 0.0443, 0.5125, 0.5548], ["O", 0.2365, 0.6243, 0.8946], ["Si", 0.0299, 0.5397, 0.605], ["Er", 0.6876, 0.6895, 0.5346], ["O", 0.188, 0.2334, 0.473], ["O", 0.4582, 0.907, 0.6077], ["Si", 0.0882, 0.0045, 0.5792], ["O", 0.2177, 0.9325, 0.5895], ["Er", 0.9687, 0.596, 0.7288], ["Si", 0.4548, 0.6987, 0.8096], ["Er", 0.2662, 0.5022, 0.6827], ["O", 0.6235, 0.9176, 0.5451], ["Er", 0.2664, 0.2755, 0.8479], ["O", 0.6979, 0.2406, 0.468], ["O", 0.8346, 0.1181, 0.8828], ["Si", 0.8126, 0.5076, 0.6604], ["Er", 0.2372, 0.3068, 0.5976], ["O", 0.395, 0.9478, 0.6977], ["Er", 0.9576, 0.0272, 0.8063], ["O", 0.1601, 0.3954, 0.8888], ["O", 0.8714, 0.879, 0.4375], ["O", 0.4738, 0.7801, 0.9579], ["O", 0.137, 0.1909, 0.6676], ["O", 0.8275, 0.1939, 0.6318], ["Er", 0.9844, 0.4677, 0.9245], ["O", 0.029, 0.9727, 0.5349], ["O", 0.873, 0.436, 0.7008], ["Si", 0.1124, 0.2501, 0.7144], ["O", 0.5385, 0.8237, 0.8009], ["O", 0.4458, 0.5898, 0.6564], ["Er", 0.5475, 0.5458, 0.7174], ["O", 0.3938, 0.9905, 0.5363], ["O", 0.6645, 0.8196, 0.6236], ["O", 0.643, 0.8504, 0.7152], ["O", 0.3533, 0.1236, 0.6093], ["O", 0.5436, 0.4961, 0.4731], ["O", 0.4921, 0.1723, 0.733], ["Si", 0.6081, 0.9295, 0.596], ["Er", 0.6946, 0.376, 0.5163], ["Si", 0.4887, 0.3075, 0.7561], ["O", 0.3347, 0.99, 0.7807], ["O", 0.1156, 0.1535, 0.5744], ["O", 0.2876, 0.4678, 0.9554], ["O", 0.6305, 0.3651, 0.7568], ["Er", 0.177, 0.7707, 0.8604], ["O", 0.9742, 0.5939, 0.8604], ["Er", 0.878, 0.9084, 0.9076], ["O", 0.3674, 0.8642, 0.4392], ["Si", 0.2072, 0.0623, 0.775], ["O", 0.7426, 0.5484, 0.8341], ["O", 0.1222, 0.1246, 0.9856], ["Si", 0.8861, 0.5022, 0.8357], ["Si", 0.8087, 0.2416, 0.8558], ["O", 0.1412, 0.1395, 0.8121], ["O", 0.3662, 0.3752, 0.4424], ["O", 0.6669, 0.2827, 0.8649], ["O", 0.8094, 0.1079, 0.5514], ["Er", 0.9478, 0.0914, 0.6665], ["O", 0.756, 0.9888, 0.9535], ["O", 0.9794, 0.2998, 0.9561], ["Si", 0.9498, 0.4797, 0.5164], ["O", 0.4244, 0.7108, 0.7245], ["O", 0.4131, 0.4075, 0.7272], ["O", 0.8698, 0.3696, 0.4334], ["Er", 0.5169, 0.4389, 0.6093], ["O", 0.7843, 0.952, 0.773], ["Si", 0.2732, 0.4848, 0.9048], ["Er", 0.5291, 0.8159, 0.8988], ["O", 0.2955, 0.9918, 0.9543], ["O", 0.6301, 0.1288, 0.9939], ["O", 0.3551, 0.4284, 0.5652], ["O", 0.5114, 0.2708, 0.9512], ["O", 0.8343, 0.8006, 0.5606], ["O", 0.8429, 0.6496, 0.6744], ["Er", 0.5536, 0.4486, 0.8412], ["O", 0.387, 0.4286, 0.8773]]}, "definitions": "The barrier for holes is the channel's valence edge less the insulator's, and that for electrons is the insulator's conduction edge less the channel's. By our own rule, the glass's valence edge passes over one filled level for every 20 anions, which in oxides usually puts it 0.2 to 0.7 eV under the highest, and with nitrogen can put it further. Its conduction edge passes over up to as many empty levels that are spread over fewer than ten atoms.", "run_times": ["r²SCAN and HSE06 on the channel's crystal in our DFT code (8 atoms): 26 s on 16 vCPUs (Intel Xeon).", "melt, quench and vibrations of the glass with PET-MAD, 6 runs (108 atoms): 852 to 1,133 s each on 4 vCPUs (Intel Xeon).", "r²SCAN relaxation of the glass in our DFT code, 6 runs (108 atoms): 168 to 344 s each on 16 vCPUs (AMD EPYC).", "levels of the glass in our DFT code, once with HSE06 and twice with dielectric-dependent PBE0, 6 runs (108 atoms): 267 to 700 s each on 16 vCPUs (AMD EPYC, Intel Xeon).", "melt and quench of the insulator on the channel with PET-MAD, 10 runs (220 atoms): 887 to 1,510 s each on 16 vCPUs (AMD EPYC, Intel Xeon).", "r²SCAN relaxation of the stack in our DFT code, 10 runs (220 atoms): 114 to 367 s each on 16 vCPUs (AMD EPYC, Intel Xeon)."]}